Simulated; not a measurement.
{"formula": "CaMg2As2", "space_group": "P-3m1", "property": "point defect", "of": {"defect": "Li on Ca's site"}, "method": {"name": "DD-RSH-CAM supercell at one k-point, with the atoms held where r²SCAN left them after a search in PBEsol, and corrected for its size", "program": "VASP 6.6.1, with our DFT code for the band gap and the permittivities, and pydefect 0.10.1 for the correction", "known_error": "Four deep acceptors' levels were 0.4 to 1.2 eV deeper than measured."}, "notes": ["Charges from +1 to −1 were calculated, in a supercell of 50 atoms whose images lie 10.4 Å apart. There, at one mean-value k-point, away from Γ, VASP relaxed seven defect structures with PBEsol, and then, with r²SCAN, the best at each charge that the defect held. A relaxation stops, often at its first step in the second functional, once it is predicted to gain under 4 meV more in the first or 8 meV in the second, and that gain is counted. One that runs out of steps may have up to 50 meV left. The size correction (after Kumagai and Oba) uses a static permittivity of 13.2 to 15.6 by axis.", "Only the nearest neighbours are listed, so longer bonds may be left out.", "A shallow level's depth isn't the hybrid's own, since the model takes its mass and permittivity from the study in r²SCAN.", "The remaining notes are on the crystal's structure and ground state.", "The gap in r²SCAN is typically 20 to 30% too narrow, by our tests."], "caution": "Some of these results are doubtful; see the notes after them.", "values": {"host_band_gap_eV": 2.11, "stable_charges": [0, -1], "transition_levels": [{"charges": "0/-1", "above_valence_band_eV": 0.03, "below_conduction_band_eV": 2.08, "kind": "shallow acceptor"}]}, "structure": {"cell": {"a": 4.347, "c": 7.117}, "sites": [["Ca", "1a", 0, 0, 0], ["Mg", "2d", "1/3", "2/3", 0.3662], ["As", "2d", "1/3", "2/3", 0.7492]], "relaxed_in": "r²SCAN", "starting_structure": "a measured one from the Crystallography Open Database"}, "ground_state": {"method": "r²SCAN", "program": "our DFT code", "energy_above_hull_meV_per_atom": 0, "magnetic_order": "none"}, "notes_on_the_results": {"notes": ["VASP then ran DD-RSH-CAM on two of the defect's structures and on the perfect cell, with the atoms held. Those are the states that were stable in r²SCAN or might become so, and the hybrid hasn't tested any other charge. The valence-band top is the perfect cell's highest level, moved by r²SCAN's step from its k-point to the true top, and the gap of 2.1 eV is DD-RSH-CAM's by our DFT code. DD-RSH-CAM's share of exact exchange falls from 100% at short range to 13% at long range, which is the inverse of the crystal's electronic permittivity, and is half way between at 0.4 Å.", "As the Fermi level rises through the gap, the defect's charge goes from 0 to −1. (0/−1) is shallow: no deeper state of its hole was found, and a hydrogen-like model with a calculated band mass of 0.38 free-electron masses binds it by roughly 0.026 eV. No positive state was found to be stable in the gap.", "Counting from the valence-band top, the study from r²SCAN's energies, in HSE06's gap of 1.9 eV, has (0/−1) shallow, about 0.026 eV from the valence-band top by a hydrogen-like model.", "At a charge of −1, it has 6 As at 3.08 to 3.12 Å and 6 Mg at 3.54 to 3.58 Å, where Ca had 6 As at 3.08 Å and 6 Mg at 3.62 Å.", "In DD-RSH-CAM some of the charge is in a band at a charge of 0, so that state is left out.", "These further numbers aren't settled. A state at a charge of 0 isn't counted, since some of the charge is in a band. If it is counted, then by DD-RSH-CAM's own states, at 0 and −1, (0/−1) lies 0.18 eV above the valence-band top. The energy of so spread a hole depends on the cell. At its one k-point, the perfect crystal's highest filled level lies 0.21 eV below the valence-band top, and the hole gains up to 0.23 eV by exchange with itself."]}, "run_times": {"this_property": ["Our DFT code, r²SCAN DFPT permittivity and Born charges with their ground state (5 atoms, 144 k-points, further k-points of its own for the field's response): 34 s on 4 vCPUs (AMD EPYC 9R45).", "Our DFT code, RPA@r²SCAN dielectric matrix at one q-point with its ground state (5 atoms, 9 k-points, 1,046 empty bands, 150 eV screening cutoff): 14 s on 16 vCPUs (AMD EPYC).", "Our DFT code, DD-RSH-CAM single point (5 atoms, 108 k-points): 19 s on 16 vCPUs (AMD EPYC).", "Our DFT code, DD-RSH-CAM's screened stand-in single point with band energies (5 atoms, 108 k-points, bands at 2 k-points): 24 s on 16 vCPUs (AMD EPYC).", "Our DFT code, r²SCAN single point (5 atoms, 108 k-points): 4 s on 4 vCPUs (AMD EPYC).", "Our DFT code, HSE06 single point with band energies (5 atoms, 108 k-points, bands at 2 k-points): 23 s on 16 vCPUs (AMD EPYC).", "Our DFT code, r²SCAN single point with band energies (5 atoms, 196 k-points, bands at 4 k-points): 5 s on 4 vCPUs (AMD EPYC).", "Our DFT code, r²SCAN DFPT Γ-point phonons, permittivity and Born charges with their ground state (5 atoms, 144 k-points, 405-point k-mesh for the density and further k-points of its own for the field's response): 19 s on 16 vCPUs (AMD EPYC).", "pydefect, finite-size charge corrections, 7 runs: 2 to 3 s each on 4 vCPUs, summing to 16 s.", "Its runs, timed or not, include those on the perfect crystal, and the semilocal search for the defect's structures."]}}